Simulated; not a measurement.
{"formula": "Rb2KCrF6", "space_group": "Fm-3m", "property": "effective masses", "method": {"name": "r²SCAN+U without spin–orbit coupling or phonons, as the bare bands' conductivity masses, averaged over each edge's carriers at 300 K", "program": "The DFT code and BoltzTraP2 26.3.1"}, "notes": ["The distance to the next band is the least at one k-point, among the states within 0.1 eV of the edge.", "A density-of-states mass is that of one band with both spins which would hold as many carriers.", "The moments are held in their order, which a real crystal may have lost at 300 K. Another order, even of nearly the same energy, can halve or double a heavy mass.", "These masses can depend strongly on the U, and with the same U two codes differed by a quarter in one of our tests. Real carriers in such a crystal may hop as small polarons, which are left out.", "The remaining notes are on the crystal's structure and ground state.", "In our tests on five chlorides and bromides, the gap in r²SCAN with a U was up to 1.5 eV too narrow. We have tested no fluoride, whose gap may be several eV too narrow.", "r²SCAN+U can choose the wrong magnetic order, or give one to a crystal that really has none."], "caution": "Some of these results are doubtful; see the notes after them.", "structure": {"cell": {"a": 8.814}, "sites": [["Rb", "8c", 0.25, 0.25, 0.25], ["K", "4a", 0, 0, 0], ["Cr", "4b", 0.5, 0.5, 0.5], ["F", "24e", 0.2829, 0, 0]], "relaxed_in": "r²SCAN+U (U = 1 eV on Cr)", "starting_structure": "a measured one from the Crystallography Open Database"}, "values": {"electron_mass_mₑ": 5.2, "electron_density_of_states_mass_mₑ": 5.9, "effective_density_of_conduction_states_at_300_K_per_cm3": 3.6e+20, "conduction_bottom_at": "X", "distance_to_the_next_conduction_band_of_its_spin_eV": 0.03, "distance_to_the_conduction_bottom_of_the_other_spin_eV": 0.77, "hole_mass_mₑ": 34, "hole_density_of_states_mass_mₑ": 30, "effective_density_of_valence_states_at_300_K_per_cm3": 4.2e+21, "valence_top_at": "X", "distance_to_the_next_valence_band_of_its_spin_eV": 0.0, "distance_to_the_valence_top_of_the_other_spin_eV": 2.36}, "ground_state": {"method": "r²SCAN+U", "program": "dft", "energy_above_hull_meV_per_atom": 0, "magnetic_order": "ferromagnetic", "kind_of_order_is_decided_in_this_method": false}, "notes_on_the_results": {"notes": ["Two bands of one spin meet at the valence top.", "The remaining notes are on the crystal's structure and ground state.", "The magnetic order is undecided, since the lowest states are too close to rank with confidence."], "on_the_method": {"known_error": "We have no test on magnets or on bands as narrow as its electrons' and holes', whose masses depend strongly on the functional and the U, and whose real carriers often hop as small polarons."}}, "run_times": {"this_property": ["r²SCAN+U single point with band energies, 3 runs (10 atoms, 6×6×6 k-mesh, spin-polarised): from 10 s (bands at 1 k-point) to 14 s (bands at 20 k-points) on 4 vCPUs (AMD EPYC), summing to 35 s.", "r²SCAN+U single point with band energies, 3 runs (10 atoms, 6×6×6 k-mesh, spin-polarised): from 9 s (bands at 86 k-points) to 18 s (bands at 320 k-points) on 16 vCPUs (AMD EPYC), summing to 43 s.", "BoltzTraP2, band interpolation and Boltzmann transport (10 atoms, 5 bands, 89 irreducible k-points): 5 s on 4 vCPUs (AMD EPYC).", "Together these used 14 vCPU-minutes."]}}